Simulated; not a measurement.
{"formula": "LiBe2AlTe4", "space_group": "I-42m", "property": "refractive index and optical absorption", "method": {"name": "r²SCAN+rVV10 by independent particles, moved to HSE06's gap, without excitons, local fields, phonons or spin–orbit coupling", "program": "dft", "known_error": "In our tests on 54 crystals with direct gaps over 1.2 eV, it missed the refractive index measured below the gap by 3% on average, while Abbe numbers were about a quarter too high, and absorption near the edge was often only half the measured."}, "notes": ["If p, d or f levels of Te form a band edge, spin–orbit coupling mixes them, which can brighten a weak or forbidden transition, though not one that parity forbids, and can shrink the spread between polarisations.", "The onsets share the error of HSE06's gap. In our tests on 150 semiconductors to which it gave 1 to 4 eV, HSE06 missed the measured gap by 0.3 eV on average, and was up to about 1 eV too narrow in ionic ones.", "The remaining notes are on the crystal's structure and ground state.", "The gap in r²SCAN+rVV10 is typically 20 to 30% too narrow, by our tests.", "With spin–orbit coupling a gap in r²SCAN+rVV10 is usually too narrow, so it needn't be nearer the real one than the gap without."], "caution": "Some of these results are doubtful; see the notes after them.", "values": {"refractive_index_at_long_wavelengths": 2.54, "electronic_permittivity": 6.47, "refractive_index_at_589_nm": 2.71, "refractive_index_at_589_nm_by_polarisation": {"across c": 2.7, "along c": 2.73}, "birefringence_at_long_wavelengths": 0.021, "birefringence_at_589_nm": 0.026, "abbe_number": 13, "onset_of_direct_absorption_at_1_per_μm_eV": 3.55, "onset_above_band_gap_eV": 0.72, "onset_of_direct_absorption_at_10_per_μm_eV": 3.91, "direct_absorption_at_589_nm_per_μm": 0, "efficiency_of_an_ideal_solar_cell_0.5_μm_thick_by_direct_absorption_percent": 1.5}, "structure": {"cell": {"a": 5.872, "c": 11.86}, "sites": [["Li", "2a", 0, 0, 0], ["Be", "4d", 0, 0.5, 0.25], ["Al", "2b", 0, 0, 0.5], ["Te", "8i", 0.2486, 0.2486, 0.3643]], "relaxed_in": "r²SCAN+rVV10", "starting_structure": "a calculated one from the Alexandria database"}, "ground_state": {"method": "r²SCAN+rVV10", "program": "dft", "energy_above_hull_meV_per_atom": 41, "magnetic_order": "none"}, "notes_on_the_results": {"notes": ["Every transition is moved up by 0.38 eV, which makes the least direct gap 2.84 eV, as in HSE06. That is also its band gap, to within 0.02 eV.", "The transition across r²SCAN+rVV10's least direct gap, at Γ, is weak: its Kane energy 2|p|²/m is 0.04 eV, as a mean over polarisations (0.06 across c and 0.00 along c). That is summed over the 2 transitions within about 0.03 eV of the lowest. The first transition at that point whose mean Kane energy is 1 eV or more lies 0.68 eV higher.", "Direct absorption that is under 1 per μm, but can still matter in a thick piece, begins at the least direct gap of 2.84 eV.", "Some polarisation reaches 1 per μm at 3.53 eV, and at 3.62 eV all of them do, a spread of 0.09 eV. By axis, it is first reached at 3.53 eV across c and 3.62 eV along c.", "Up to 10 eV, the mean ε₂, smoothed by 0.1 eV, has a peak of 18 at 5.6 eV.", "Sunlight (AM1.5G) offers 2.9 mA/cm² above the band gap of 2.83 eV, of which a film 500 nm thick on a mirror, with no reflection at its front, absorbs 0.7. With only the radiative loss of a perfect absorber with that gap, a film's efficiency would be 1.5%.", "Spin–orbit coupling, which is left out, narrows the least direct gap by 0.30 eV, and may move the onsets by as much. The Abbe number would be lower, with the edge so near to blue light. A solar cell's efficiency could be far from this one."]}, "run_times": {"this_property": ["HSE06 single point with band energies (8 atoms, 75 k-points, bands at 3 k-points): 20 s on 16 vCPUs (Intel Xeon).", "r²SCAN+rVV10 single point with independent-particle optics (8 atoms, 75 k-points, 75 bands, k·p interpolation between the k-points): 50 s on 4 vCPUs (Intel Xeon).", "r²SCAN+rVV10 single point with independent-particle optics (8 atoms, 75 k-points, 1 k-point for the optics, 15 empty bands): 32 s on 4 vCPUs (Intel Xeon).", "Together these used 11 vCPU-minutes."]}}